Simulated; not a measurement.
{"formula": "In2Ga17", "space_group": "R-3m", "property": "optical response and colour of a metal", "method": {"name": "r²SCAN", "program": "dft", "known_error": "In our tests on 21 metals, its reflectance near 633 nm missed the measured one by 4 percentage points in the median, but by 19 to 28 in copper, TiN and AuAl₂, and in an earlier test by 38 in VN."}, "notes": ["The spectrum is that of independent particles, without local fields or spin–orbit coupling. The free electrons' damping isn't calculated, but taken as 0.1 eV. The transitions between bands are smeared by 0.1 eV, and their lifetimes, which would smooth peaks and dips, are left out.", "A reflectance is a flat surface's at normal incidence, and the colour is that of its mirror reflection in daylight. They and ε are means over polarisations. The film is free-standing and has that mean ε, and the sunlight is AM1.5G. The sphere is far smaller than the wavelength, and a value for a range is a mean over photon energy.", "The lowest plasmon is taken as the first energy at which ε₁ rises through zero with an ε₂ under 2, or under 5 if that zero is sharp. The strongest peak of energy loss can lie far higher. Over 8 eV ε₁ often grazes zero, so the plasmon can be many eV wide, and another zero could have counted. Its energy hasn't been tested against measurement."], "structure": {"cell": {"a": 8.633, "c": 17.17}, "sites": [["In", "6c", 0, 0, 0.3028], ["Ga", "6c", 0, 0, 0.1121], ["Ga", "9d", 0.5, 0, 0.5], ["Ga", "18f", 0.2958, 0, 0], ["Ga", "18h", 0.1359, 0.8641, 0.4498]], "relaxed_in": "r²SCAN", "starting_structure": "a calculated one from the Alexandria database"}, "values": {"unscreened_plasma_energy_of_free_electrons_eV": 6.68, "polarisation_of_plasmon_and_onset": "none, as they are those of the mean ε", "lowest_plasmon_eV": 13.27, "interband_onset_eV": null, "reflectance_percent": {"450 nm": 88, "550 nm": 89, "633 nm": 89, "650 nm": 89}, "permittivity_at_633_nm": {"ε1": -50, "ε2": 24}, "interband_ε2": {"0.5 eV": 329, "0.75 eV": 163, "1 eV": 107, "1.25 eV": 77, "1.5 eV": 50, "2 eV": 22, "3 eV": 7.4, "5 eV": 1.7}, "plasmonic_quality_−ε1/ε2_at_633_nm": 2.1, "colour_CIELAB": {"L*": 95, "a*": 0, "b*": 0, "C*": 0}, "sunlight_absorbed_by_an_opaque_piece_percent": 11, "daylight_through_a_10_nm_film_percent": 10, "width_of_hyperbolic_range_eV": 0.0, "absorption_of_a_small_sphere_in_water_um2_per_um3": {"400 to 700 nm": 3.5, "700 to 1350 nm": 0.91}, "mean_interband_ε2_from_800_to_2500_nm": 127}, "ground_state": {"method": "r²SCAN", "program": "dft", "energy_above_hull_meV_per_atom": 129, "magnetic_order": "none"}, "notes_on_the_results": {"notes": ["The free electrons' plasma energy is 6.68 eV (6.6 across c and 6.8 along c). With the transitions between bands, the lowest plasmon lies at 13.27 eV, where the mean ε₁ rises through zero and ε₂, with the free electrons' part, is 0.10.", "The mean ε₂ of the transitions between bands is already over 1 at 0.3 eV, the lowest energy that is looked at, so no onset is given. A clear window, in which it stays under 1 just above the plasmon, is looked for only where the plasmon lies under 5 eV.", "The absorption of a small sphere of it in water has no strong, clear peak between 0.5 and 5 eV, but rises to 42 μm² per μm³ by 5 eV. The sphere's plasmon needs ε₁ near −3.5 and a small ε₂."]}, "run_times": {"this_property": ["r²SCAN single point with independent-particle optics (19 atoms, 175 k-points, 233 bands, k·p interpolation between the k-points): 4.6 min on 4 vCPUs (Intel Xeon)."]}}